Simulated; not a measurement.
{"film": "amorphous In–Ga–Mg oxide (In:Ga:Mg = 1:1:1)", "atoms_in_a_cell": {"In": 22, "Ga": 22, "Mg": 22, "O": 88}, "method": "Plane-wave PAW calculations in our DFT code, on periodic amorphous cells of 52 to 72 metal atoms, which a learned potential quenched and r²SCAN relaxed. The other methods are single points there, and the nuclei are at rest. DD-PBE0 has 1/ε∞ of exact exchange, and HISS is a double range-separated hybrid. DD-RSH-CAM has Thomas and Fermi's range here, counting any filled outer d shells, which isn't fitted to ε(q) as the published method's is. In the gaps that share is 0.3 and that range 1.25 Å⁻¹, while for ε∞ DD-PBE0's share is 1.11 over r²SCAN's ε∞ of the cell. The structures are from the one k-point (¼, ¼, ¼), and the levels and masses from a 2×2×2 mesh that includes Γ. Permittivities are by perturbation theory, with the field on a shifted 2×2×2 mesh in r²SCAN, and at that one k-point in DD-PBE0, which lowered a hybrid's ε∞ by 1% in a cell of InGaZnO₄. The middle of the smooth cutoff is at 540 eV, or 510 in the hybrids and 570 in TASK, and the ageing's trials were at 330.", "film's_making": "The film is modelled by 6 cubic and periodic cells of 154 atoms, with no surface and no hydrogen of their own. They're fully oxidised (In at +3, Ga at +3, Mg at +2), so no cation dopes them, and they have no carriers. A learned potential cooled each from a melt, at 30 K/ps from 1,900 to 700 K, at no pressure. Its cations began mixed at random, and cells so small can't show whether they would separate. r²SCAN relaxed the cells to zero pressure, though a cube keeps a shear stress, mostly of 1 to 2 GPa, and aged them: it put a vacancy (neutral, and +2) or a proton at each O, or a hydride beside each metal atom, relaxed, undid that and relaxed again, and kept forms that were over 0.04 eV lower with no O–O or metal–metal bond. A wider search can still find lower ones. A sputtered or ALD film isn't made so, and its structure may differ.", "definitions": "The gap is from the highest filled level to the lowest empty one. The former is a localised tail state, so it isn't a Tauc gap. An edge's zero is the electrostatic potential within 0.5 Å of the O nuclei, less the free atom's, as a mean. It depends on the PAW datasets, so only changes between films in one method mean anything. Those aren't band offsets, since the zero moves with O's neighbours, as a core level does. The mass is the mean of three at the conduction band's minimum, with no carriers. The ions' part is harmonic and at fixed strain, and one soft mode can raise it greatly, so a film's is its cells' median. A metal atom is bonded to each O within 2.65 Å for In, 2.4 Å for Ga and 2.65 Å for Mg. The number of atoms that a state is spread over is the inverse of the sum of their shares' squares. Bragg strength is the mean of the three largest |⟨exp(ik·r)⟩|², and crystal-like atoms are counted by Steinhardt's q₆, each for the more ordered of the cations and the anions. A cell that passed 0.35 or 25% was dropped.", "known_errors": "The following tests are of the same methods in amorphous In–Ga–Zn oxides, and not in this film. In one cell of InGaZnO₄, Γ alone gave gaps within 0.05 eV (1.1%) of this mesh's in r²SCAN, TASK, HSE06, PBE0, DD-RSH-CAM and G₀W₀, and finer meshes raised r²SCAN's ε∞ by 0.4%. G₀W₀'s gap there, at Γ, was 21% wider from HSE06 than from r²SCAN. Before any ageing, eight cells of InGaZnO₄ that were three times as large had mean gaps at Γ 11 ± 4% narrower in r²SCAN and 7 ± 2% in HSE06 than eight of 168 atoms (with standard errors). So the gap isn't converged in size, probably since a larger cell holds a deeper tail state. In r²SCAN those cells were 1.3 ± 0.8% denser, and their mean bonds 0.1 to 0.2% longer. For ten cells drawn at random across the films, r²SCAN in VASP (at 600 eV, with its own PAW datasets) gave gaps at Γ 1.2 to 2.7% narrower than our DFT code's, and pressures of 0.8 to 1.1 GPa, which our DFT code's stiffnesses turn into 0.8 to 1.2% more volume. With harder datasets, at 750 eV and Γ alone, one of them had −0.6 GPa.", "lab_check": "Measured amorphous oxides with Sn, Si or Mg were compared with the nearest of our films, or with a mean of two. Films with W, Al, Hf or any other added cation weren't checked, nor were any masses, edges or permittivities. Four densities, of In–Si and In–Sn oxides, were 7.2% off in r²SCAN (root mean square), and their changes by 60% of the measured ones, which misses our bars of 5 and 50%. In–Si's three were 5 to 9% too high and In–Sn's 4% too low, but they were measured in different ways. With no bar set, ours were 16 and 21% denser than an ALD Sn–Zn oxide and SnO₂ from solution. The peaks of nine In–O, Sn–O and Zn–O bond lengths were 0.8% off (root mean square), within our bar of 2%. Against six measured gaps of oxides with Sn or Mg, HSE06's were 17 to 45% too narrow (31% on average), which misses our bar of 15%, r²SCAN's 63% and TASK's 36%, while DD-RSH-CAM's were on average 18% too wide. HISS's and DD-PBE0's were 12 and 15% off, either way (root mean squares). No method gave the changes from film to film better than guessing none, though the papers' ways of reading a gap differ by about as much as their films do. A measured gap is an extrapolated onset, which leaves out the tail states that set these.", "cell": 2, "structure_in_r²SCAN": {"cube's_side_Å": 12.3275, "positions_Å": ["In 1.098 3.273 0.378", "In 3.595 10.701 10.383", "In 8.589 7.303 5.921", "In 11.307 5.652 0.876", "In 3.283 10.423 6.943", "In 6.822 3.717 2.525", "In 3.688 4.633 6.044", "In 0.268 10.903 8.997", "In 4.808 1.249 11.945", "In 12.183 1.171 3.270", "In 9.227 5.100 8.238", "In 4.198 3.970 0.835", "In 2.134 1.703 10.120", "In 6.949 4.467 5.921", "In 9.963 11.713 1.817", "In 1.420 1.661 7.080", "In 7.765 5.119 11.812", "In 6.595 7.850 0.872", "In 1.458 4.523 3.290", "In 8.373 1.434 3.949", "In 10.454 2.825 6.493", "In 5.072 0.458 5.745", "Ga 12.267 4.894 9.638", "Ga 6.871 9.570 9.068", "Ga 9.573 10.191 7.485", "Ga 10.241 3.127 11.076", "Ga 7.247 10.919 11.573", "Ga 5.919 8.778 4.001", "Ga 9.933 9.690 4.344", "Ga 0.428 9.616 5.750", "Ga 10.995 12.031 5.660", "Ga 9.940 10.315 10.840", "Ga 11.704 0.567 11.823", "Ga 10.321 7.122 10.816", "Ga 4.782 2.492 8.307", "Ga 2.696 8.252 3.623", "Ga 4.057 7.686 9.080", "Ga 7.280 10.759 2.247", "Ga 7.508 2.797 9.856", "Ga 1.064 7.602 10.560", "Ga 11.793 7.243 3.690", "Ga 1.785 7.102 7.547", "Ga 10.224 8.720 1.296", "Ga 10.105 4.859 4.416", "Mg 10.393 3.152 2.074", "Mg 8.394 6.426 2.679", "Mg 6.550 6.287 9.162", "Mg 4.790 6.236 3.463", "Mg 2.407 6.561 1.006", "Mg 4.642 6.861 11.457", "Mg 0.133 5.120 6.402", "Mg 7.151 10.688 5.950", "Mg 6.157 0.363 9.512", "Mg 7.765 1.314 7.130", "Mg 5.256 7.710 6.404", "Mg 9.960 0.610 8.980", "Mg 0.322 9.738 12.139", "Mg 11.342 7.726 8.121", "Mg 7.684 1.552 0.588", "Mg 4.197 11.353 2.725", "Mg 3.766 2.530 3.400", "Mg 3.174 9.155 0.499", "Mg 2.147 12.287 4.709", "Mg 2.145 12.264 0.876", "Mg 3.124 4.644 10.205", "Mg 0.723 10.222 2.922", "O 1.115 1.224 12.019", "O 10.030 0.819 6.953", "O 11.238 3.570 0.211", "O 0.766 0.685 8.864", "O 5.934 8.108 8.450", "O 11.117 0.960 1.228", "O 4.442 7.700 0.924", "O 2.167 10.675 12.003", "O 8.091 1.221 9.096", "O 1.527 8.058 12.286", "O 2.984 0.408 6.501", "O 6.744 0.390 11.568", "O 2.620 3.437 4.721", "O 2.763 6.451 3.010", "O 8.129 9.630 10.473", "O 0.101 3.216 6.930", "O 3.388 2.835 11.506", "O 0.005 8.823 9.641", "O 2.776 9.707 2.437", "O 4.270 8.200 4.579", "O 2.976 2.834 8.466", "O 0.856 8.411 4.011", "O 7.552 6.070 7.306", "O 4.812 4.309 2.853", "O 9.685 5.798 11.887", "O 12.072 6.293 10.972", "O 10.014 2.984 4.447", "O 7.872 0.138 2.137", "O 7.759 10.541 7.801", "O 8.334 5.647 4.569", "O 11.775 11.189 11.124", "O 5.238 3.687 7.002", "O 5.281 5.867 5.418", "O 9.108 11.297 12.197", "O 0.979 5.216 1.270", "O 6.971 8.655 5.534", "O 2.046 10.376 5.277", "O 5.712 2.451 9.931", "O 12.095 5.549 4.366", "O 11.515 10.152 1.528", "O 1.355 12.129 2.756", "O 8.537 2.571 2.080", "O 0.316 0.720 5.328", "O 6.584 10.005 0.723", "O 7.175 5.403 1.417", "O 5.161 10.734 6.247", "O 8.669 7.810 1.319", "O 2.042 5.718 6.397", "O 6.854 2.926 4.442", "O 11.636 10.426 4.416", "O 5.741 1.038 7.649", "O 10.596 8.737 11.714", "O 3.965 8.636 10.672", "O 4.057 12.327 1.072", "O 10.389 5.106 6.356", "O 9.763 6.951 9.141", "O 5.804 10.777 10.006", "O 11.510 7.476 1.878", "O 8.403 3.262 7.133", "O 2.332 10.439 8.745", "O 0.479 8.167 6.830", "O 10.087 7.849 4.281", "O 8.417 2.977 11.534", "O 10.610 4.021 9.493", "O 11.796 10.789 6.973", "O 2.239 6.835 9.379", "O 10.279 0.331 3.866", "O 3.408 5.477 12.027", "O 3.473 8.125 7.355", "O 3.986 0.618 3.958", "O 9.290 10.774 5.674", "O 6.461 7.392 2.970", "O 12.319 3.082 2.664", "O 7.246 0.351 5.434", "O 2.602 3.044 1.887", "O 0.042 5.987 8.188", "O 10.245 10.959 9.075", "O 3.878 0.414 10.203", "O 10.678 1.420 10.595", "O 7.634 4.654 9.681", "O 1.198 3.846 10.471", "O 4.634 5.938 9.532", "O 5.913 2.682 0.802", "O 10.021 5.114 2.534", "O 6.614 6.810 11.306", "O 8.992 10.046 2.773", "O 9.908 8.472 7.002", "O 5.910 10.512 3.423"], "greatest_shear_stress_from_being_held_cubic_GPa": 1.6}, "network_in_r²SCAN": {"percent_of_atoms_by_their_number_of_bonds": {"In": {"4": 5, "5": 45, "6": 45, "7": 5}, "Ga": {"4": 59, "5": 36, "6": 5}, "Mg": {"4": 18, "5": 68, "6": 14}, "O": {"3": 28, "4": 70, "5": 1}}, "bonds'_quartiles_Å": {"In–O": [2.111, 2.16, 2.22], "Ga–O": [1.844, 1.871, 1.938], "Mg–O": [2.001, 2.05, 2.116]}, "percent_of_linked_polyhedra_that_share": {"a corner": 76, "an edge": 23, "a face": 1}, "radius_of_a_cell's_widest_void_to_the_nuclei_Å": 2.4, "Bragg_strength": 0.18, "percent_of_crystal-like_atoms": 4, "mean_Bader_charges_e": {"In": 1.92, "Ga": 1.93, "Mg": 1.75, "O": -1.4}}, "edge_states_in_HSE06": {"highest_filled": {"atoms_that_it_is_spread_over": 4, "percent_on": {"In": 2, "Ga": 0, "Mg": 2, "O": 95}}, "lowest_empty": {"atoms_that_it_is_spread_over": 131, "percent_on": {"In": 25, "Ga": 12, "Mg": 10, "O": 53}}}, "warnings_on_these_values": ["permittivities: soft_polar_mode", "DD-PBE0's ε∞: coarse_field_mesh"], "values": {"gap, in eV": {"r²SCAN": 2.02, "TASK": 3.1, "HSE06": 3.05, "HISS": 4.02, "DD-PBE0": 4.24, "DD-RSH-CAM": 4.95}, "valence edge against a reference at the O atoms, in eV": {"r²SCAN": -10.58, "TASK": -11.17, "HSE06": -11.35, "HISS": -12.41, "DD-PBE0": -12.12, "DD-RSH-CAM": -12.85}, "conduction edge against a reference at the O atoms, in eV": {"r²SCAN": -8.56, "TASK": -8.07, "HSE06": -8.29, "HISS": -8.39, "DD-PBE0": -7.88, "DD-RSH-CAM": -7.9}, "electron's effective mass, in m₀": {"r²SCAN": 0.276, "TASK": 0.338, "HSE06": 0.289}, "optical permittivity ε∞": {"r²SCAN": 3.73, "DD-PBE0": 3.41}, "ions' part of the static permittivity": {"r²SCAN": 9.2}, "density, in g/cm³": {"r²SCAN": 5.32}, "mean In–O bond, in Å": {"r²SCAN": 2.182}, "mean Ga–O bond, in Å": {"r²SCAN": 1.906}, "mean Mg–O bond, in Å": {"r²SCAN": 2.083}, "mean number of bonds of In": {"r²SCAN": 5.5}, "mean number of bonds of Ga": {"r²SCAN": 4.45}, "mean number of bonds of Mg": {"r²SCAN": 4.95}, "mean number of bonds of O": {"r²SCAN": 3.73}}, "ageing_in_r²SCAN": {"trials": 409, "distinct_lower_forms_found,_summed_over_their_rounds": 1, "lower_forms_taken": 1, "each_cell's_fall_in_energy_eV": [0.1], "like_trials_afterwards_at_random_sites": 24, "falls_of_over_0.04_eV_in_those": []}, "note_on_the_runs": "A run of the ageing, or of its test, holds up to about 50 relaxations, of which only the longest gives the steps and atoms below. A figure in a warning there is one run's.", "run_times": ["anneals by molecular dynamics, and relaxations with a learned potential, and not DFT, 3 runs (154 atoms): 44 to 346 s each on one shared H100.", "r²SCAN relaxation of the atoms and the volume, in our DFT code, 2 runs (154 atoms): 52 to 63 s each on 16 vCPUs (AMD EPYC).", "rough r²SCAN relaxations that age the cell, in our DFT code, 137 runs (153 to 155 atoms): 134 to 1,549 s each on 8 vCPUs (AMD EPYC, Intel Xeon).", "r²SCAN relaxations of the ageing's lower forms, in our DFT code (154 atoms): 51 s on 16 vCPUs (AMD EPYC).", "permittivities by perturbation theory, in r²SCAN and then DD-PBE0, in our DFT code (154 atoms): 72 s on one H100.", "single points in r²SCAN, TASK, HSE06, HISS, DD-PBE0, DD-RSH-CAM, with the search for lower states, in our DFT code (154 atoms): 141 s on one H100.", "effective masses by perturbation theory, in r²SCAN, TASK and HSE06, in our DFT code (154 atoms): 28 s on one H100.", "r²SCAN relaxations that test the cell's ageing, in our DFT code (154 atoms): 6,374 s on 16 vCPUs (Intel Xeon)."]}